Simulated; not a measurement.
{"formula": "Sr10(PO4)6S", "space_group": "P-3", "property": "band gap", "method": {"name": "HSE06, without phonons or spin–orbit coupling, but for the values that name the coupling", "program": "dft"}, "structure": {"cell": {"a": 9.825, "c": 7.216}, "sites": [["Sr", "2d", "1/3", "2/3", 0.0192], ["Sr", "2d", "1/3", "2/3", 0.5212], ["Sr", "6g", 0.0133, 0.2584, 0.7583], ["P", "6g", 0.0299, 0.3993, 0.2527], ["O", "6g", 0.0661, 0.312, 0.4056], ["O", "6g", 0.0999, 0.3813, 0.0694], ["O", "6g", 0.1135, 0.5778, 0.2936], ["O", "6g", 0.1495, 0.6697, 0.7613], ["S", "1a", 0, 0, 0]], "relaxed_in": "r²SCAN", "starting_structure": "a measured one from the Crystallography Open Database"}, "values": {"band_gap_eV": 4.71, "gap_type": "direct", "valence_top_at": "Γ", "conduction_bottom_at": "Γ", "least_direct_gap_eV": 4.71, "band_gap_with_spin_orbit_eV": 4.7}, "ground_state": {"method": "r²SCAN", "program": "dft", "energy_above_hull_meV_per_atom": 0, "band_gap_eV": 3.89, "magnetic_order": "none"}, "notes_on_the_results": {"notes": ["The gap with spin–orbit coupling is HSE06's, less the 0.01 eV that the coupling takes from the gap in r²SCAN on this structure."], "on_the_method": {"known_error": "In our tests on crystals other than halides to which it gave 4 to 6 eV, HSE06 missed 14 measured band gaps by 0.4 eV on average, nearly always too narrow, and 28 edges of absorption by as much, either way."}}, "run_times": {"this_property": ["HSE06 single point with band energies (41 atoms, 9 k-points, bands at 1 k-point): 29 s on 16 vCPUs (AMD EPYC).", "r²SCAN+SOC single point with band energies (41 atoms, 18 k-points, with a search for the band edges over many further k-points): 39 s on 16 vCPUs (AMD EPYC).", "Together these used 18 vCPU-minutes.", "Of these, the runs added for a study of the band edges with spin–orbit coupling (methods run: r²SCAN+SOC) used 10 vCPU-minutes.", "A calculation may also rest on runs that weren't added for it."]}}